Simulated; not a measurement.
{"formula": "SrMn3(PO4)3", "space_group": "Imma", "property": "surface energy and band edges", "of": {"face": "(0 1 1)", "terminations": ["Sr, with 2 O at 0.50 Å, O at 1.58 Å and 2 P at 1.92 Å beneath it as cut", "Sr, with 2 O at 0.50 Å, Mn at 0.87 Å, O at 1.58 Å and 2 P at 1.92 Å beneath it as cut"]}, "method": {"name": "r²SCAN+U (U = 1.7 eV on Mn) on a slab", "program": "dft"}, "notes": ["The cut isn't flat, but goes round some atoms.", "The cut breaks 10.1 Sr–O (2.67 to 2.72 Å) and 8.8 Mn–O (1.94 to 2.25 Å) bonds per nm², for the two new faces together.", "The slab's two sides differ, so its energy and stress are their means, and any pair of numbers is in the order of the terminations.", "With a U, the d or f electrons at a face may have several states, and no other was sought.", "The slab is bare and stoichiometric. A learned potential (PET-OMat) chose its cut.", "The remaining notes are on the crystal's structure and ground state.", "In our tests on oxides of divalent Mn or Ni, the gap in r²SCAN with a U was mostly too narrow, by up to 1.8 eV.", "r²SCAN+U can choose the wrong magnetic order, or give one to a crystal that really has none."], "caution": "Some of these results are doubtful; see the notes after them.", "structure": {"cell": {"a": 10.303, "b": 13.914, "c": 6.633}, "sites": [["Sr", "4e", 0, 0.25, 0.3948], ["Mn", "4a", 0, 0, 0], ["Mn", "8g", 0.25, 0.6323, 0.25], ["P", "4e", 0, 0.25, 0.9087], ["P", "8g", 0.25, 0.0734, 0.25], ["O", "8h", 0, 0.1604, 0.0411], ["O", "8i", 0.1173, 0.25, 0.7614], ["O", "16j", 0.1387, -0.0006, 0.1983], ["O", "16j", 0.2053, 0.1338, 0.4279]], "relaxed_in": "r²SCAN+U (U = 1.7 eV on Mn)", "starting_structure": "a measured one from the Crystallography Open Database", "slab": {"atoms": 228, "thickness_A": 18.0, "surface_cell": {"a": 10.3, "b": 15.41, "gamma": 90.0}}}, "values": {"mean_surface_energy_J_per_m2": null, "ionisation_energy_eV": null, "electron_affinity_eV": null}, "ground_state": {"method": "r²SCAN+U", "program": "dft", "energy_above_hull_meV_per_atom": 0, "magnetic_order": "antiferromagnetic"}, "notes_on_the_results": {"notes": ["As cut, the slab has an electric field inside, from a polar cut or from charge that passes between its sides, and it wasn't relaxed. Another termination of this face needn't have one. Such a field tilts a slab's levels, and makes its energy depend on its thickness. So its figures are unreliable, and none is given as a value."], "on_the_method": {"known_error": "None applies, since it gives no value."}}, "run_times": {"this_property": ["The learned potential PET-OMat, first guess at the structure, which DFT may not use (76 atoms): 14 s on 4 vCPUs (AMD EPYC).", "The learned potential PET-OMat, screening and relaxations of candidate slabs, 6 runs: from 10 s (at most 96 atoms) to 12 min (at most 200 atoms, 5 faces) on 16 vCPUs, summing to 30 min.", "r²SCAN+U relaxation in a fixed cell, 7 runs (spin-polarised): from 2.5 min (76 atoms, 12 k-points, cell with vacuum, 7 steps) to 50 min (152 atoms, 6 k-points, cell with vacuum, 23 steps) on 16 vCPUs, summing to 1.8 h.", "r²SCAN+U relaxation in a fixed cell, 3 runs (228 atoms, spin-polarised, cell with vacuum): from 14 min (6 k-points, 8 steps) to 2.1 h (18 k-points, 26 steps) on 32 vCPUs, summing to 2.6 h.", "r²SCAN+U single point, 14 runs (spin-polarised): from 30 s (76 atoms, 45 k-points) to 31 min (228 atoms, 6 k-points, cell with vacuum) on 16 vCPUs, summing to 1.9 h.", "r²SCAN+U single point, 3 runs (228 atoms, spin-polarised, cell with vacuum): from 34 min (36 k-points) to 46 min (24 k-points) on 32 vCPUs, summing to 2.0 h.", "r²SCAN+U single point with band energies, 4 runs (spin-polarised): from 30 s (76 atoms, 8 k-points, bands at 1 k-point) to 36 min (228 atoms, 6 k-points, bands at 14 k-points, cell with vacuum) on 16 vCPUs, summing to 46 min.", "r²SCAN+U single point with band energies (228 atoms, 36 k-points, bands at 17 k-points, spin-polarised, cell with vacuum): 50 min on 32 vCPUs (Intel Xeon).", "HSE06 single point with band energies (76 atoms, 4 k-points, bands at 3 k-points, spin-polarised): 1.8 min on 32 vCPUs (AMD EPYC).", "HSE06 single point (76 atoms, 6 k-points, spin-polarised, cell with vacuum): 2.6 h on 32 vCPUs (Intel Xeon).", "HSE06 single point, out of memory (152 atoms, 4 k-points, spin-polarised, cell with vacuum): 51 s on 16 vCPUs (Intel Xeon).", "Together these used 339 vCPU-hours.", "These runs were for 5 cuts of its faces together."]}}